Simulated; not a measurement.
{"formula": "Ag2GaAlO4", "space_group": "P-3m1", "property": "surface energy and band edges", "of": {"face": "(1 0 -1 0)", "termination": "AgO2, with GaAl at 0.85 Å beneath it as cut"}, "method": {"name": "r²SCAN on a slab, with HSE06 for the band edges that are marked so", "program": "dft", "known_error": "In our tests on ten faces, ionisation energies were on average 0.4 eV off in HSE06 and 0.8 in r²SCAN, and up to 1.1 and 1.7 too low (MgO), and seven faces' affinities 0.3 and 0.4 eV off on average, and up to 0.9 and 1.2; the surface energy is untested."}, "notes": ["The band edges are the crystal's own, and leave out the face's states in the gap.", "The cut breaks 11.1 Ag–Ag (2.93 Å), 5.5 Al–O (1.94 Å) and 5.5 Ga–O (1.98 Å) bonds per nm², for the two new faces together.", "The Ag–Ag pairs were taken for bonds by their distances alone. Here those atoms are at most weakly bonded to each other, so those pairs are better read as contacts.", "The slab is bare and stoichiometric. A learned potential (PET-OMat) chose its cut and starting positions, from which r²SCAN relaxed it, with its middle held. A reconstruction may have been missed.", "The remaining notes are on the crystal's structure and ground state.", "r²SCAN puts Cu's and Ag's filled d levels too high, so such a compound's gap is typically 0.8 to 1.5 eV too narrow, and can close."], "values": {"surface_energy_J_per_m2": 0.9, "ionisation_energy_eV": 5.85, "electron_affinity_eV": 4.36, "ionisation_energy_hse06_eV": 6.43, "electron_affinity_hse06_eV": 4.01, "gap_at_face_eV": 1.13, "filled_surface_states_above_valence_top_eV": 0.37, "tensile_surface_stress_averaged_over_directions_N_per_m": 2.0, "outer_atoms_move_out_from_slab_middle_A": {"Ag": 0.08, "O": {"least": -0.19, "greatest": 0.13}}}, "structure": {"cell": {"a": 2.931, "c": 12.349}, "sites": [["Ag", "2d", "1/3", "2/3", 0.253], ["Ga", "1a", 0, 0, 0], ["Al", "1b", 0, 0, 0.5], ["O", "2d", "1/3", "2/3", 0.0827], ["O", "2d", "1/3", "2/3", 0.4238]], "relaxed_in": "r²SCAN", "starting_structure": "a calculated one from the Open Quantum Materials Database", "slab": {"atoms": 56, "thickness_A": 17.8, "surface_cell": {"a": 2.93, "b": 12.35, "gamma": 90.0}}}, "ground_state": {"method": "r²SCAN", "program": "dft", "energy_above_hull_meV_per_atom": 8, "magnetic_order": "none"}, "run_times": {"this_property": ["The learned potential PET-OMat, first guess at the structure, which DFT may not use (8 atoms): 17 s on 4 vCPUs (Intel Xeon).", "The learned potential PET-OMat, screening and relaxations of candidate slabs, 4 runs (at most 128 atoms): from 75 s (1 face) to 9.5 min (14 faces) on 16 vCPUs, summing to 14 min.", "r²SCAN relaxation in a fixed cell (40 atoms, 12 k-points, cell with vacuum, 4 steps): 4 s on one H100 GPU.", "r²SCAN relaxation in a fixed cell, 5 runs (cell with vacuum): from 25 s (56 atoms, 8 k-points, 5 steps) to 66 s (128 atoms, 6 k-points, 5 steps) on 16 vCPUs (AMD EPYC), summing to 3.4 min.", "r²SCAN single point, 8 runs: from 7 s (8 atoms, 140 k-points) to 48 s (40 atoms, 14 k-points, cell with vacuum) on 4 vCPUs, summing to 2.4 min.", "r²SCAN single point, 12 runs: from 16 s (80 atoms, 3 k-points, cell with vacuum) to 4.3 min (64 atoms, 95 k-points, cell with vacuum) on 16 vCPUs, summing to 14 min.", "r²SCAN single point with band energies, 3 runs (cell with vacuum): from 46 s (56 atoms, 14 k-points, bands at 27 k-points) to 2.9 min (128 atoms, 8 k-points, bands at 22 k-points) on 16 vCPUs (AMD EPYC), summing to 5.0 min.", "r²SCAN single point with band energies, 2 runs (8 atoms, bands at 1 k-point): 6 s (225 k-points) and 6 s (98 k-points) on 4 vCPUs (AMD EPYC).", "HSE06 single point with band energies (8 atoms, 225 k-points, bands at 3 k-points): 26 s on 16 vCPUs (Intel Xeon).", "HSE06 single point, 2 runs (cell with vacuum): 3.7 min (40 atoms, 5 k-points) and 4.5 min (56 atoms, 3 k-points) on 16 vCPUs (AMD EPYC).", "HSE06 single point (80 atoms, 3 k-points, cell with vacuum): 18 min on 32 vCPUs (AMD EPYC).", "Together these used 22 vCPU-hours and 4 s of an H100.", "These runs were for 5 cuts of its faces together."]}}